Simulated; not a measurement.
{"formula": "Ti2VAuN", "space_group": "P4/mmm", "property": "magnetic ordering temperature, exchange couplings and magnons", "method": {"name": "r²SCAN linear response, with a classical Monte Carlo", "program": "The DFT code and UppASD 6.0.2"}, "notes": ["The spins are turned slightly, with all the electrons free to relax, and the energy is mapped on E = −Σ J e·e over pairs of unit vectors, so a positive J favours parallel spins.", "The Curie–Weiss temperature is much rougher than an ordering temperature, and can have the wrong sign where couplings compete.", "A coupling's neighbours are the number of such pairs that an atom of its first site has, on average.", "The values leave out spin–orbit coupling.", "The remaining notes are on the crystal's structure and ground state.", "r²SCAN can give a metal moments that are too large, or that the real one lacks, and can choose the wrong order."], "caution": "Some of these results are doubtful; see the notes after them.", "values": {"neel_temperature_K": 439, "mean_field_temperature_K": 625, "curie_weiss_temperature_K": 440, "model_keeps_the_order": true, "magnon_bandwidth_meV": 161, "fastest_magnon_speed_km_per_s": 19, "slowest_magnon_speed_km_per_s": 14, "mean_spins_with_what_they_induce_μB": {"V": 3.14}, "chief_couplings": [{"pair": "V–V", "distance_Å": 4.0, "neighbours": 2, "spins": "opposed", "J_meV": -31.0}, {"pair": "V–V", "distance_Å": 4.12, "neighbours": 4, "spins": "parallel", "J_meV": 26.6}, {"pair": "V–V", "distance_Å": 5.74, "neighbours": 8, "spins": "opposed", "J_meV": 1.3}, {"pair": "V–V", "distance_Å": 5.82, "neighbours": 4, "spins": "parallel", "J_meV": 3.5}, {"pair": "V–V", "distance_Å": 7.06, "neighbours": 8, "spins": "opposed", "J_meV": 2.6}, {"pair": "V–V", "distance_Å": 10.04, "neighbours": 16, "spins": "opposed", "J_meV": 0.6}]}, "structure": {"cell": {"a": 4.119, "c": 3.995}, "sites": [["Ti", "2e", 0, 0.5, 0.5], ["V", "1a", 0, 0, 0], ["Au", "1c", 0.5, 0.5, 0], ["N", "1b", 0, 0, 0.5]], "relaxed_in": "r²SCAN", "starting_structure": "a calculated one from the Alexandria database"}, "ground_state": {"method": "r²SCAN", "program": "dft", "energy_above_hull_meV_per_atom": 0, "magnetic_order": "antiferromagnetic"}, "notes_on_the_results": {"notes": ["With all its spins parallel, the crystal lies 97 meV per spin above this order in r²SCAN, which is far more than in the model. So its spins don't follow the model, and none of these values can be relied on.", "In this calculation it is a metal.", "All of one atom's couplings add up to: V +162 meV. In such a sum each counts as positive where it favours this order. The model fades them out between 12 and 24 Å, and each sum is of the faded ones, though the chief couplings are given whole. In the model, parallel spins lie 24 meV per spin above this order, with the structure held.", "In the model this order is stable against every small turn, so no spiral, canting or other order lies lower.", "The magnons are from linear spin-wave theory without anisotropy. The higher magnons would be broadened by the electrons' spin flips.", "The response is on a k-mesh of 864 points, with a smearing of 0.1 eV.", "A metal's distant couplings converge slowly. In our test on 142 metals of up to 16 atoms, by the force theorem, a k-mesh 1.5 times as fine, with the couplings faded out by 36 Å, changed the mean-field temperature by a median 1%. It changed those stiffnesses and magnon speeds that we would give as values by a median 3%, and one in ten by over 14%, and it reversed the order's stability against small turns in 9 of the metals."]}, "run_times": {"this_property": ["r²SCAN single point (10 atoms, 100 k-points, spin-polarised, light settings): 8 s on 4 vCPUs (AMD EPYC).", "r²SCAN single point with exchange couplings (10 atoms, 864 k-points, spin-polarised): 9.1 min on 8 vCPUs (Intel Xeon).", "UppASD, classical Heisenberg Monte Carlo temperature scan with the model's ground state and spin waves (2 spins and 856 couplings per cell, supercells of some thousands of spins): 8.2 min on 2 vCPUs (AMD EPYC).", "Together these used 89 vCPU-minutes."]}}